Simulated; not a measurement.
{"formula": "PtTe5", "space_group": "C2/m", "property": "electric field gradients and quadrupole couplings", "method": {"name": "r²SCAN+rVV10", "program": "dft", "known_error": "These runs use's own PAW data, which differ from the ground state's."}, "notes": ["The gradients are for atoms at rest. Vzz is the tensor's principal value of largest size. A site's number counts its element's sites in the structure's order.", "Spin–orbit coupling is left out, which can move the gradients at and beside Pt and Te. In our tests it moved some heavy elements' by next to nothing, and Bi's in Bi₂Se₃ by over half.", "We haven't compared a gradient at Pt with measurement, so the known error doesn't cover it."], "caution": "Some of these results are doubtful; see the notes after them.", "values": {"sites": {"Pt": {"Vzz_1e21_V_per_m2": -3.92, "asymmetry": 0.5, "Vzz_axis": "along b"}, "Te1": {"Vzz_1e21_V_per_m2": 34.6, "asymmetry": 0.51}, "Te2": {"Vzz_1e21_V_per_m2": 12.3, "asymmetry": 0.52}, "Te3": {"Vzz_1e21_V_per_m2": 9.76, "asymmetry": 0.91}}}, "structure": {"cell": {"a": 12.683, "b": 4.068, "c": 7.829, "beta": 121.25}, "sites": [["Pt", "2a", 0, 0, 0], ["Te", "2d", 0, 0.5, 0.5], ["Te", "4i", 0.1614, 0, 0.8579], ["Te", "4i", 0.374, 0, 0.7456]], "relaxed_in": "r²SCAN+rVV10", "starting_structure": "a calculated one from the Alexandria database"}, "ground_state": {"method": "r²SCAN+rVV10", "program": "dft", "energy_above_hull_meV_per_atom": 66, "magnetic_order": "none"}, "notes_on_the_results": {"notes": ["By Löwdin's projections in the DFT code, Pt's d orbitals hold 8.94 electrons, and dxy + dx²−y² − (dxz + dyz)/2 − dz² is +0.08, with z along the axis of Vzz. These counts move charge from anions to cations, so they compare only between sites with like neighbours, and to about 0.03 electron. A positive imbalance makes Vzz more positive, but uneven p orbitals, which aren't counted, often outweigh it.", "The gradient at Pt is what is left of large parts that cancel.", "At Te1, Te2 and Te3, a coarser mesh of k-points may change the gradient by up to a quarter, or by 0.04 × 10²¹ V/m² where it is small.", "Where the asymmetry is near 1, Vzz's sign and axis say little.", "The remaining notes are on the crystal's structure and ground state.", "Another structure of this formula, one from Alexandria in space group P2/m, lies 28 meV per atom below the crystal."]}, "run_times": {"this_property": ["r²SCAN+rVV10 single point with electric field gradients (6 atoms, 2,304 k-points): 42 s on 16 vCPUs (Intel Xeon).", "r²SCAN+rVV10 single point with electric field gradients on a coarser k-mesh as a check (6 atoms, 1,152 k-points): 95 s on 4 vCPUs (Intel Xeon).", "r²SCAN+rVV10 single point (6 atoms, 540 k-points): 12 s on 16 vCPUs (AMD EPYC).", "Together these used 21 vCPU-minutes."]}}